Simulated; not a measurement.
{"title": "First ligand exchange, on Ge(100)-(2×1), with one OH and one H on each dimer, and every OH on the same side of the row: SiH(NMe₂)₃ binds at O–H and loses NMe₂ as HNMe₂", "sort": "first ligand exchange", "process": "Steps of this sort occur in a precursor's half-cycle of atomic layer deposition. These molecules and this surface are one of many combinations that were calculated for comparison, and need not be a working process.", "equation": "O–H* + SiH(NMe₂)₃ → O–SiH(NMe₂)₂* + HNMe₂", "notation": "A star marks what is bound to the surface. NMe₂ is dimethylamido.", "surface": "Ge(100)-(2×1), with one OH and one H on each dimer, and every OH on the same side of the row", "molecules": ["SiH(NMe₂)₃, tris(dimethylamino)silane (3DMAS)", "HNMe₂, dimethylamine"], "series": [{"series": "on several surfaces: SiH(NMe₂)₃ binds at X–H and loses NMe₂ as HNMe₂", "what_changes": "the surface", "here": "Ge(100)-(2×1), with one OH and one H on each dimer, and every OH on the same side of the row"}, {"series": "on Ge(100)-(2×1), with one OH and one H on each dimer, and every OH on the same side of the row: a precursor of Si binds at O–H and loses NMe₂ as HNMe₂", "what_changes": "the rest of the precursor", "here": "SiH(NMe₂)₃"}], "method": {"slab": "The slab was cut from the bulk crystal, with 7 atomic layers and an H-capped back. The lowest 2 layers and their H are held. The best arrangements from annealing with the learned potential PET-MAD-S were at most 0.01 eV lower in DFT. The cell has r²SCAN+rVV10's own lattice constants. For this record DFT relaxed all but the 32 held atoms of the slab's 84 (Ge₅₆H₂₄O₄), in a periodic cell of 11.31 by 11.31 Å at 90° (1.28 nm²) that is 30 Å high.", "dft": "Plane-wave PAW DFT in our DFT code, with a cutoff of 540 eV (around which the plane waves fade out), a 2×2 mesh of k-points shifted from Γ by 0.5 and 0.5 of a step, Gaussian smearing of 0.01 eV and a dipole correction. Each gas is one molecule in a box, at the same cutoff. Structures were converged on r²SCAN+rVV10's own forces, to 0.03 eV/Å unless a doubt says otherwise, by our optimiser, in which a learned potential only chooses the next point. Each energy is then a single point with a search for lower electronic states, magnetic ones included. The values in HSE06-D3(BJ), rev-vdW-DF2, RPBE and ωB97M-V are such single points on r²SCAN+rVV10's structures, and not those methods' own minima or saddles. RPBE has no dispersion term, so can put a state that dispersion binds, as it does a large adsorbed molecule, far too high.", "search": "Paths were searched with the potential PET-MAD (PET-MAD-S 1.6, learned from r²SCAN without spin), with D3(BJ) added. From 2 choices of reacting atoms it relaxed 224 poses with the bonds half made, tried to climb from 32 of them to saddles, and drove the bonds from 20 other starts, and found 51 paths, repeats included. A second learned potential made 164 further searches for saddles and relaxed 200 poses of the adsorbed gas. The path that is given began as the second potential's proposal. 8 of the lowest paths were then tried in DFT. The record gives one that runs downhill from the gas if there is one, and otherwise the lowest, preferring those without side reactions. Each saddle has a negative curvature in DFT, and was followed down on both sides. A lower path, or another reaction altogether, may exist. Any barrier between the gas and the path's start wasn't searched for in DFT.", "clusters": "A value “on a cluster” is the slab's in ωB97M-V, plus the named method's less ωB97M-V's on C6H23GeN3OSi, which is cut from each structure around the reacting atoms, with H on its 3 cut bonds. A gas is its own cluster. Those runs are our DFT code's, all-electron and scalar-relativistic, with the functionals in x2c-TZVPPall with added diffuse functions, and with no counterpoise correction. CCSD(T) is on restricted Hartree–Fock orbitals, with a frozen core and frozen natural orbitals, in x2c-TZVPPall, and MP2 adds the step to x2c-QZVPPall with diffuse functions, without extrapolating. Whatever the cluster leaves out, such as most of a molecule's binding by dispersion, stays the hybrid's. As a test of the cut, the change from r²SCAN+rVV10 to ωB97M-V in the barrier differs by 0.04 eV between cluster and slab, or 6% of that value.", "zero_point_terms": "They are harmonic, from the vibrations of 16 atoms at and around the reacting bonds, with all the others held. Each is for r²SCAN+rVV10's own states, and needn't suit a method whose value is between others. None is given for a value whose free molecule isn't wholly among those atoms.", "warnings": "The optimiser's points go through the program's interface for dynamics, which can warn of a trajectory's energy whenever the search jumps to an unrelated structure. A real change of electronic state at a given structure shows against its single point, and is then listed as a doubt."}, "known_errors": ["This sort of step missed our check against measurements. Against 4 measured apparent activation energies, of silanes with silica's OH and of water with Al–CH₃, with zero-point terms added, r²SCAN+rVV10 was off by 0.27 eV on average (31% of their mean size), and too low in 2. On the same structures the error was 0.26 eV (30%) in HSE06-D3(BJ), 0.28 eV (33%) in rev-vdW-DF2, 0.48 eV (56%) in RPBE. Of 5 differences over 0.3 eV between those cases, r²SCAN+rVV10 had the right sign in 3, and was off by 0.45 eV (55%) on average. One reference was measured in supercritical CO₂, and one is our slope through two measured rates. No barrier of a metal precursor, or on a nitride, was checked. As a rough test of energies, one molecule's ligand exchanges in r²SCAN+rVV10 released this share of a whole cycle's measured heat, which includes the film's condensation: 72% for Al₂O₃.", "In 97 random steps of this kind, searched with one potential, a second search with twice the tries found a path more than 0.1 eV lower, or one with no barrier, in 16, where barriers averaged 0.9 eV. Three slower ones hadn't ended, and neither search can find a mechanism that wasn't among its routes.", "On our structures, mostly of non-metals, VASP's single points repeated 133 of r²SCAN+rVV10's barriers to 0.008 eV on average (1% of their mean size), and 159 reaction energies to 0.012 eV (1%). A finer k-mesh moved such values by under 0.01 eV on average (under 1%), and by 0.17 eV at most.", "Energies are electronic ones, extrapolated to no smearing, with no zero-point, thermal or entropy terms and no spin–orbit coupling. They hold for this slab and coverage, and the slab's size wasn't varied for this case."], "reacting_bonds": {"site_and_mechanism": "at an OH bonded to one Ge, with that group's own hydrogen", "bonds_to_form": ["H82–N97", "Si85–O81"], "bonds_to_break": ["O81–H82"], "bonds_free_to_break_or_stay": ["Si85–N97"]}, "outcome": "One saddle was found on the path.", "values": [{"quantity": "barrier", "definition": "The energy of the saddle less that of the path's start.", "eV": {"r²SCAN+rVV10": 0.61, "CCSD(T) on a cluster": 0.67, "HSE06-D3(BJ)": 0.71, "rev-vdW-DF2": 0.59, "RPBE": 0.77, "ωB97M-V": 0.68}, "agreement": "The slab's 4 methods with dispersion span 0.12 eV, or 20% of r²SCAN+rVV10's value.", "zero_point_term_to_add_eV": {"r²SCAN+rVV10": 0.03}}, {"quantity": "saddle's energy from the gas", "definition": "The energy of the saddle less that of the reactants apart. It's negative where the saddle lies below the gas's level.", "eV": {"r²SCAN+rVV10": -0.23, "CCSD(T) on a cluster": -0.2, "HSE06-D3(BJ)": -0.16, "rev-vdW-DF2": -0.2, "RPBE": 1.07, "ωB97M-V": -0.16}, "agreement": "The slab's 4 methods with dispersion agree on the sign, and span 0.07 eV, or 30% of r²SCAN+rVV10's value. RPBE, without dispersion, has the opposite sign to r²SCAN+rVV10."}, {"quantity": "reverse barrier", "definition": "The energy of the saddle less that of the path's end.", "eV": {"r²SCAN+rVV10": 0.93, "CCSD(T) on a cluster": 1.04, "HSE06-D3(BJ)": 1.05, "rev-vdW-DF2": 0.81, "RPBE": 0.98, "ωB97M-V": 1.07}, "agreement": "The slab's 4 methods with dispersion span 0.26 eV, or 28% of r²SCAN+rVV10's value.", "zero_point_term_to_add_eV": {"r²SCAN+rVV10": 0.03}}, {"quantity": "largest rise", "definition": "Each method's own largest rise from one state to a later one, between the reactants and the products, among the states that it calculated. In r²SCAN+rVV10 it's from the path's start to the saddle.", "eV": {"r²SCAN+rVV10": 0.61, "CCSD(T) on a cluster": 0.67, "HSE06-D3(BJ)": 0.71, "rev-vdW-DF2": 0.59, "RPBE": 1.07, "ωB97M-V": 0.68}, "agreement": "The slab's 4 methods with dispersion span 0.12 eV, or 20% of r²SCAN+rVV10's value.", "zero_point_term_to_add_eV": {"r²SCAN+rVV10": 0.03}}, {"quantity": "adsorption energy", "definition": "The energy of the path's start less that of the reactants apart. It's negative where the gas binds, before it reacts. Only places near the reacting sites were searched.", "eV": {"r²SCAN+rVV10": -0.84, "CCSD(T) on a cluster": -0.86, "HSE06-D3(BJ)": -0.87, "rev-vdW-DF2": -0.79, "RPBE": 0.3, "ωB97M-V": -0.84}, "agreement": "The slab's 4 methods with dispersion agree on the sign, and span 0.08 eV, or 10% of r²SCAN+rVV10's value. RPBE, without dispersion, has the opposite sign to r²SCAN+rVV10."}, {"quantity": "reaction energy", "definition": "The energy of the products apart less that of the reactants apart. It's negative where the step releases energy. The surface after was relaxed from this path's end, and may not be in its lowest form.", "eV": {"r²SCAN+rVV10": -0.96, "CCSD(T) on a cluster": -1.0, "HSE06-D3(BJ)": -1.03, "rev-vdW-DF2": -0.89, "RPBE": -0.43, "ωB97M-V": -0.97}, "agreement": "The slab's 4 methods with dispersion agree on the sign, and span 0.14 eV, or 15% of r²SCAN+rVV10's value. RPBE, without dispersion, has the same sign as r²SCAN+rVV10."}, {"quantity": "reaction energy to the lowest product found", "definition": "The same equation's energy, to the lowest product of a separate search over sites and conformers, which a learned potential proposed and DFT relaxed. No path to that product was calculated. This case's series take this value. Its route or site, before it relaxed: at an OH bonded to one Ge, with that group's own hydrogen. In it O81 is bonded to Si85 and Ge55; Si85 is bonded to H86, O81, N106 and N88. It's the lower of the two in r²SCAN+rVV10, but in RPBE the product of the plain reaction energy lies lower.", "eV": {"r²SCAN+rVV10": -1.18, "HSE06-D3(BJ)": -1.26, "rev-vdW-DF2": -1.07, "RPBE": -0.37, "ωB97M-V": -1.22}, "agreement": "The slab's 4 methods with dispersion agree on the sign, and span 0.19 eV, or 16% of r²SCAN+rVV10's value. RPBE, without dispersion, has the same sign as r²SCAN+rVV10."}, {"quantity": "reaction energy before anything leaves", "definition": "The energy of the path's end less that of the reactants apart.", "eV": {"r²SCAN+rVV10": -1.16, "CCSD(T) on a cluster": -1.24, "HSE06-D3(BJ)": -1.2, "rev-vdW-DF2": -1.01, "RPBE": 0.09, "ωB97M-V": -1.23}, "agreement": "The slab's 4 methods with dispersion agree on the sign, and span 0.22 eV, or 19% of r²SCAN+rVV10's value. RPBE, without dispersion, has the opposite sign to r²SCAN+rVV10."}, {"quantity": "desorption energy of what leaves", "definition": "The energy of the products apart less that of the path's end. It includes the surface's relaxation afterwards, and no barrier to it was searched for.", "eV": {"r²SCAN+rVV10": 0.2, "CCSD(T) on a cluster": 0.23, "HSE06-D3(BJ)": 0.18, "rev-vdW-DF2": 0.12, "RPBE": -0.52, "ωB97M-V": 0.25}, "agreement": "The slab's 4 methods with dispersion agree on the sign, and span 0.13 eV, or 65% of r²SCAN+rVV10's value. RPBE, without dispersion, has the opposite sign to r²SCAN+rVV10.", "zero_point_term_to_add_eV": {"r²SCAN+rVV10": -0.03}}], "rate_constants": {"about": "log₁₀ of rates in s⁻¹ over one saddle at one site, by harmonic transition-state theory. Each takes its method's energies, and r²SCAN+rVV10's quantum vibrations of the atoms that the zero-point terms cover, with those under 50 cm⁻¹ raised to that. The spread is that of the methods with dispersion. It isn't the whole error, since tunnelling, other paths, anharmonic motion and the other atoms' entropy are left out. None is given where a barrier is too low for the theory, or from a molecule that the method binds by under 3kT. They haven't been checked against measurements, and aren't rates of growth or etching.", "tables": [{"of": "From the path's start over the saddle. The molecule can desorb instead, so this doesn't rank gases by how readily they react.", "rates": [{"celsius": 100, "log10_per_second": {"r²SCAN+rVV10": 3.7, "CCSD(T) on a cluster": 3.0, "HSE06-D3(BJ)": 2.3, "rev-vdW-DF2": 4.0, "RPBE": null, "ωB97M-V": 2.8}, "spread_in_decades": 1.7}, {"celsius": 200, "log10_per_second": {"r²SCAN+rVV10": 5.6, "CCSD(T) on a cluster": 5.0, "HSE06-D3(BJ)": 4.5, "rev-vdW-DF2": 5.7, "RPBE": null, "ωB97M-V": 4.9}, "spread_in_decades": 1.2}, {"celsius": 300, "log10_per_second": {"r²SCAN+rVV10": 6.8, "CCSD(T) on a cluster": 6.3, "HSE06-D3(BJ)": 5.9, "rev-vdW-DF2": 6.9, "RPBE": null, "ωB97M-V": 6.2}, "spread_in_decades": 1.0}, {"celsius": 400, "log10_per_second": {"r²SCAN+rVV10": 7.6, "CCSD(T) on a cluster": 7.2, "HSE06-D3(BJ)": 6.8, "rev-vdW-DF2": 7.7, "RPBE": null, "ωB97M-V": 7.1}, "spread_in_decades": 0.9}]}, {"of": "Backwards from the path's end over the saddle. The molecule can desorb instead, so this doesn't rank gases by how readily they react.", "rates": [{"celsius": 100, "log10_per_second": {"r²SCAN+rVV10": -1.4, "CCSD(T) on a cluster": -2.9, "HSE06-D3(BJ)": -3.0, "rev-vdW-DF2": null, "RPBE": null, "ωB97M-V": -3.2}}, {"celsius": 200, "log10_per_second": {"r²SCAN+rVV10": 1.3, "CCSD(T) on a cluster": 0.2, "HSE06-D3(BJ)": 0.1, "rev-vdW-DF2": null, "RPBE": null, "ωB97M-V": -0.1}}, {"celsius": 300, "log10_per_second": {"r²SCAN+rVV10": 3.1, "CCSD(T) on a cluster": 2.1, "HSE06-D3(BJ)": 2.0, "rev-vdW-DF2": null, "RPBE": null, "ωB97M-V": 1.9}}, {"celsius": 400, "log10_per_second": {"r²SCAN+rVV10": null, "CCSD(T) on a cluster": 3.5, "HSE06-D3(BJ)": null, "rev-vdW-DF2": null, "RPBE": null, "ωB97M-V": 3.3}}]}]}, "states": {"about": "All of these are r²SCAN+rVV10's, unless a key names another method. An atom's number is its place in the cell, and a bonded neighbour is any atom within about 1.3 times the sum of the covalent radii, which at a saddle can be a mere contact. Energies count from the surface before the step, with any arriving gas far away. An imaginary wavenumber is from DFT's curvature along a direction that the optimiser's model gave, so its size is a lower limit. Stiff vibrations are the harmonic ones above 1300 cm⁻¹, of the atoms around the reacting bonds alone. Bader's charges are left out where their basins were doubtful, and on a slab with covalent bonds between like atoms, where their signs can mislead. Löwdin's are on another scale, and are too positive by the electrons that their orbitals miss, as their mean shows. A slab's gap and edges are those of the whole thin slab at its k-points, surface states and underside included, so they aren't the material's own. Those points omit Γ, so they can overstate even the slab's gap, and serve only to compare states. Where a molecule has no bound empty level, its LUMO is a state of its box. The dipole is the whole cell's, and is positive where its positive end is on top.", "in_order": [{"state": "the surface before the step", "is": "a minimum", "lengths_Å": {"O81–H82": 0.96}, "stiff_vibrations_per_cm": [3786], "bonded_neighbours_Å": {"O81": "H82 0.96, Ge55 1.80", "H82": "O81 0.96"}, "loewdin_charges_e": {"O81": -0.72, "H82": 0.42, "mean of all atoms": 0.03}, "gap_eV": {"r²SCAN+rVV10": 1.4, "HSE06-D3(BJ)": 1.8}, "band_edges_from_the_vacuum_eV": {"r²SCAN+rVV10": {"highest_filled": -5.07, "lowest_empty": -3.67}, "HSE06-D3(BJ)": {"highest_filled": -5.31, "lowest_empty": -3.5}}, "dipole_e_Å": -0.13}, {"state": "the arriving gas", "is": "a molecule of SiC₆H₁₉N₃", "lengths_Å": {"Si85–N97": 1.72}, "bonded_neighbours_Å": {"Si85": "H86 1.49, N88 1.71, N106 1.72, N97 1.72", "N97": "C98 1.45, C96 1.45, Si85 1.72"}, "loewdin_charges_e": {"Si85": 1.31, "N97": -0.49, "mean of all atoms": 0.04}, "homo_lumo_gap_eV": {"r²SCAN+rVV10": 4.7, "HSE06-D3(BJ)": 5.07}}, {"state": "the path's start", "is": "a minimum", "energy_eV": -0.84, "lengths_Å": {"H82–N97": 1.74, "Si85–O81": 3.58, "O81–H82": 1.0, "Si85–N97": 1.75}, "bonded_neighbours_Å": {"O81": "H82 1.00, Ge55 1.79", "H82": "O81 1.00", "Si85": "H86 1.49, N88 1.71, N106 1.71, N97 1.75", "N97": "C98 1.46, C96 1.47, Si85 1.75"}, "loewdin_charges_e": {"O81": -0.72, "H82": 0.36, "Si85": 1.3, "N97": -0.47, "mean of all atoms": 0.03}, "gap_eV": {"r²SCAN+rVV10": 1.39, "HSE06-D3(BJ)": 1.79}, "dipole_e_Å": 0.29}, {"state": "the saddle", "is": "a saddle", "energy_eV": -0.23, "lengths_Å": {"H82–N97": 1.05, "Si85–O81": 2.47, "O81–H82": 1.64, "Si85–N97": 1.88}, "angles_deg": {"O81–H82–N97": 132, "Si85–N97–H82": 96, "H82–O81–Si85": 63, "N97–Si85–O81": 68}, "imaginary_wavenumber_per_cm": 100, "bonded_neighbours_Å": {"O81": "Ge55 1.74", "H82": "N97 1.05", "Si85": "H86 1.48, N106 1.71, N88 1.72, N97 1.88", "N97": "H82 1.05, C98 1.47, C96 1.48, Si85 1.88"}, "loewdin_charges_e": {"O81": -0.83, "H82": 0.34, "Si85": 1.29, "N97": -0.32, "mean of all atoms": 0.03}, "gap_eV": {"r²SCAN+rVV10": 1.36, "HSE06-D3(BJ)": 1.76}, "dipole_e_Å": 0.66}, {"state": "the path's end", "is": "a minimum", "energy_eV": -1.16, "lengths_Å": {"H82–N97": 1.01, "Si85–O81": 1.66, "O81–H82": 2.65, "Si85–N97": 3.74}, "bonded_neighbours_Å": {"O81": "Si85 1.66, Ge55 1.80", "H82": "N97 1.01", "Si85": "H86 1.49, O81 1.66, N88 1.70, N106 1.72", "N97": "H82 1.01, C98 1.45, C96 1.45"}, "loewdin_charges_e": {"O81": -0.77, "H82": 0.3, "Si85": 1.38, "N97": -0.39, "mean of all atoms": 0.03}, "gap_eV": {"r²SCAN+rVV10": 1.4, "HSE06-D3(BJ)": 1.8}, "dipole_e_Å": 0.0}, {"state": "the surface after the step", "is": "a minimum", "lengths_Å": {"Si85–O81": 1.65}, "stiff_vibrations_per_cm": [2165], "bonded_neighbours_Å": {"O81": "Si85 1.65, Ge55 1.80", "Si85": "H86 1.49, O81 1.65, N88 1.70, N106 1.71"}, "loewdin_charges_e": {"O81": -0.78, "Si85": 1.39, "mean of all atoms": 0.03}, "gap_eV": {"r²SCAN+rVV10": 1.39, "HSE06-D3(BJ)": 1.79}, "band_edges_from_the_vacuum_eV": {"r²SCAN+rVV10": {"highest_filled": -4.91, "lowest_empty": -3.52}, "HSE06-D3(BJ)": {"highest_filled": -5.15, "lowest_empty": -3.36}}, "dipole_e_Å": -0.02}, {"state": "the leaving gas", "is": "a molecule of C₂H₇N", "lengths_Å": {"H82–N97": 1.01}, "bonded_neighbours_Å": {"H82": "N97 1.01", "N97": "H82 1.01, C98 1.45, C96 1.45"}, "loewdin_charges_e": {"H82": 0.31, "N97": -0.41, "mean of all atoms": 0.04}, "homo_lumo_gap_eV": {"r²SCAN+rVV10": 5.15, "HSE06-D3(BJ)": 5.6}}]}, "structures": {"about": "Positions in Å of the reacting groups and the atoms that hold them, with the vacuum along +z. The slab is periodic in its plane, so two bonded atoms may be printed a cell apart. The minima and saddles are r²SCAN+rVV10's.", "the path's start": "Ge55 0.62 -0.45 15.27; O81 0.50 0.46 16.81; H82 0.24 -0.06 17.63; Si85 0.37 -2.40 18.96; H86 -0.07 -2.82 17.60; C87 -1.26 -4.55 19.63; N88 -0.21 -3.62 20.01; C89 0.15 -3.70 21.40; H90 -0.93 -5.59 19.77; H91 -1.54 -4.42 18.59; H92 -2.16 -4.40 20.24; H93 0.93 -2.97 21.64; H94 0.52 -4.70 21.67; H95 -0.71 -3.49 22.05; C96 -1.74 -0.69 18.76; N97 -0.32 -0.80 19.10; C98 0.00 0.04 20.25; H99 -1.99 -1.35 17.92; H100 -1.97 0.34 18.47; H101 -2.38 -0.96 19.60; H102 -0.11 1.09 19.99; H103 1.03 -0.13 20.58; H104 -0.66 -0.18 21.10; C105 2.89 -3.37 19.55; N106 2.05 -2.23 19.24; C107 2.84 -1.04 18.96; H108 2.28 -4.26 19.72; H109 3.48 -3.19 20.46; H110 3.60 -3.58 18.74; H111 3.60 -1.25 18.19; H112 2.22 -0.22 18.59; H113 3.38 -0.70 19.85", "the saddle": "Ge55 0.63 -0.43 15.36; O81 0.54 0.21 16.97; H82 -0.61 0.64 18.05; Si85 0.03 -1.40 18.76; H86 -0.22 -2.16 17.52; C87 -1.33 -3.70 19.59; N88 -0.64 -2.47 19.94; C89 -0.46 -2.33 21.37; H90 -0.77 -4.58 19.94; H91 -1.47 -3.77 18.51; H92 -2.33 -3.73 20.05; H93 0.12 -1.44 21.60; H94 0.08 -3.20 21.79; H95 -1.42 -2.27 21.89; C96 -2.45 -0.26 18.24; N97 -1.12 0.09 18.79; C98 -1.23 0.78 20.09; H99 -2.32 -0.67 17.24; H100 -3.07 0.63 18.20; H101 -2.91 -1.03 18.86; H102 -1.80 1.71 19.95; H103 -0.24 1.01 20.47; H104 -1.76 0.14 20.79; C105 2.41 -1.98 19.94; N106 1.53 -0.94 19.44; C107 2.24 0.31 19.24; H108 1.89 -2.93 20.01; H109 2.80 -1.72 20.93; H110 3.27 -2.12 19.27; H111 2.99 0.24 18.44; H112 1.57 1.12 18.99; H113 2.77 0.57 20.17", "the path's end": "Ge55 0.55 -0.60 15.32; O81 0.10 -0.26 17.04; H82 -1.33 1.85 17.77; Si85 0.35 -1.34 18.26; H86 0.17 -2.69 17.65; C87 -1.73 -2.33 19.81; N88 -0.67 -1.36 19.61; C89 -0.55 -0.42 20.71; H90 -1.58 -2.86 20.76; H91 -1.73 -3.06 19.00; H92 -2.72 -1.86 19.84; H93 0.25 0.29 20.52; H94 -0.33 -0.96 21.65; H95 -1.48 0.15 20.85; C96 -2.97 0.85 18.45; N97 -1.80 1.69 18.65; C98 -2.10 2.93 19.33; H99 -2.70 -0.02 17.85; H100 -3.81 1.37 17.97; H101 -3.32 0.49 19.42; H102 -2.91 3.52 18.87; H103 -1.20 3.55 19.38; H104 -2.41 2.71 20.36; C105 2.46 -1.74 19.99; N106 1.93 -1.01 18.85; C107 2.93 -0.19 18.21; H108 1.68 -2.37 20.43; H109 2.82 -1.05 20.76; H110 3.30 -2.39 19.70; H111 3.79 -0.78 17.88; H112 2.50 0.30 17.34; H113 3.31 0.58 18.90"}, "run_times": ["search for the step's paths with the learned potential PET-MAD and D3(BJ) (113 atoms): 4,757 s on 16 vCPUs (AMD EPYC).", "first guesses at the step's saddles with the learned potential PET-MAD and D3(BJ) (113 atoms): 407 s on 16 vCPUs (AMD EPYC).", "searches for saddles and their ends with a learned potential, and not DFT, 3 runs (113 atoms): 49 to 112 s each on one shared H100.", "turning groups about their bonds, with no energies: 2 s on 4 vCPUs (Intel Xeon).", "relaxations with a learned potential, and not DFT, 2 runs (103 to 113 atoms): 24 to 44 s each on one shared H100.", "checks of the proposed structures with the learned potential PET-MAD and D3(BJ), 2 runs (113 atoms): 58 to 224 s each on 8 vCPUs (AMD EPYC, Intel Xeon).", "r²SCAN+rVV10 relaxation in our DFT code, with the learned potential PET-MAD choosing the steps, 11 runs (84 to 113 atoms): 74 to 559 s each on 16 vCPUs (AMD EPYC, Intel Xeon).", "r²SCAN+rVV10 single point in our DFT code, with a search for lower electronic states, 14 runs (84 to 113 atoms): 175 to 393 s each on 16 vCPUs (AMD EPYC, AMD EPYC 9755, Intel Xeon, Intel Xeon 6975P-C).", "r²SCAN+rVV10 relaxation of a molecule in our DFT code, with the learned potential PET-MAD choosing the steps, 3 runs (10 to 29 atoms): 26 to 48 s each on 8 vCPUs (AMD EPYC, Intel Xeon).", "r²SCAN+rVV10 single point of a molecule in our DFT code, with a search for lower electronic states, 3 runs (10 to 29 atoms): 25 to 45 s each on 8 vCPUs (AMD EPYC).", "r²SCAN+rVV10 search for saddles and their ends in our DFT code, with the learned potential PET-MAD choosing the steps (113 atoms): 5,380 s on 16 vCPUs (Intel Xeon).", "search for the lowest product with the learned potential PET-MAD and D3(BJ) (113 atoms): 639 s on 16 vCPUs (AMD EPYC).", "rev-vdW-DF2 single point in our DFT code, with a search for lower electronic states, 2 runs (84 to 103 atoms): 126 to 133 s each on 16 vCPUs (AMD EPYC).", "RPBE single point in our DFT code, with a search for lower electronic states, 2 runs (84 to 103 atoms): 112 to 366 s each on 16 vCPUs (AMD EPYC, Intel Xeon).", "HSE06-D3(BJ) single point in our DFT code, with a search for lower electronic states (103 atoms): 28 s on one H100.", "ωB97M-V single point in our DFT code, with a search for lower electronic states (103 atoms): 70 s on one H100.", "rev-vdW-DF2 single point of a molecule in our DFT code, with a search for lower electronic states, 2 runs (10 to 29 atoms): 19 to 37 s each on 8 vCPUs (AMD EPYC, AMD EPYC 9755).", "RPBE single point of a molecule in our DFT code, with a search for lower electronic states, 2 runs (10 to 29 atoms): 10 to 26 s each on 8 vCPUs (AMD EPYC).", "HSE06-D3(BJ) single point of a molecule in our DFT code, with a search for lower electronic states (29 atoms): 10 s on one H200.", "ωB97M-V single point of a molecule in our DFT code, with a search for lower electronic states (29 atoms): 14 s on one H200.", "HSE06-D3(BJ) single point of a molecule in our DFT code, with a search for lower electronic states (10 atoms): 25 s on 8 vCPUs (AMD EPYC 9755).", "ωB97M-V single point of a molecule in our DFT code, with a search for lower electronic states (10 atoms): 52 s on 8 vCPUs (AMD EPYC).", "HSE06-D3(BJ) single point in our DFT code, with a search for lower electronic states (84 atoms): 27 s on one H200.", "ωB97M-V single point in our DFT code, with a search for lower electronic states (84 atoms): 67 s on one H200.", "rev-vdW-DF2 single points on 4 structures in our DFT code, with a search for lower electronic states (113 atoms): 913 s on 16 vCPUs (AMD EPYC).", "RPBE single points on 4 structures in our DFT code, with a search for lower electronic states (113 atoms): 702 s on 16 vCPUs (AMD EPYC 9755).", "HSE06-D3(BJ) single points on 4 structures in our DFT code, with a search for lower electronic states (113 atoms): 109 s on one H100.", "ωB97M-V single points on 4 structures in our DFT code, with a search for lower electronic states (113 atoms): 280 s on one H100.", "r²SCAN+rVV10 force constants by finite differences in our DFT code, 5 runs (84 to 113 atoms): 596 to 4,145 s each on 16 vCPUs (AMD EPYC, Intel Xeon).", "r²SCAN+rVV10 force constants by finite differences in our DFT code, 2 runs (10 to 29 atoms): 262 to 1,021 s each on 8 vCPUs (AMD EPYC, AMD EPYC 9755).", "single points of a molecule or a capped cluster in HSE06-D3(BJ), ωB97M-V, r²SCAN+rVV10, in a triple-zeta basis, in our DFT code, 7 runs (6 to 35 atoms): 5 to 44 s each on 8 vCPUs (AMD EPYC).", "CCSD(T) of a molecule or a capped cluster in a triple-zeta basis, with MP2 in a quadruple-zeta one, in our DFT code, 2 runs (6 to 10 atoms): 12 to 14 s each on 8 vCPUs (AMD EPYC).", "CCSD(T) of a molecule or a capped cluster in a triple-zeta basis, with MP2 in a quadruple-zeta one, in our DFT code, 5 runs (25 to 35 atoms): 84 to 578 s each on 32 vCPUs (AMD EPYC, Intel Xeon)."]}